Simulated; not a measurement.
{"formula": "WSe2", "space_group": "P6_3/mmc", "property": "relaxed structure and ground state", "method": {"name": "AM05", "program": "VASP 6.6.1", "in_general": "The crystal is relaxed with density functional theory in VASP, a plane-wave PAW code, using AM05, a GGA functional, with spin. DFT starts from a learned potential's guess (PET-MAD or PET-OMat) where that lies near the starting structure, and from the starting structure too where the guess goes far. A few collinear magnetic orders are tried wherever a moment survives, and the relaxation keeps the starting symmetry unless such an order lowers it. All this is at 0 K, for perfectly ordered crystals, without zero-point energy, spin–orbit coupling, a Hubbard U or long-range dispersion forces. VASP gives the energies, forces and stresses, and our own optimiser moves the atoms and the cell, with the stress corrected for the finite cutoff."}, "caution": "Some of these results are doubtful; see the notes after them.", "structure": {"cell": {"a": 3.266, "c": 20.536}, "sites": [["W", "2c", "1/3", "2/3", 0.25], ["Se", "4f", "1/3", "2/3", 0.6686]], "relaxed_in": "AM05", "starting_structure": "a measured one from the Crystallography Open Database", "before_relaxation": {"space_group": "P6_3/mmc", "cell": {"a": 3.282, "c": 12.96}, "sites": [["W", "2c", "1/3", "2/3", 0.25], ["Se", "4f", "1/3", "2/3", 0.6211]]}}, "values": {"volume_Å3_per_atom": 31.63, "density_g_per_cm3": 5.98, "formation_energy_eV_per_atom": -0.592, "band_gap_eV": 1.68, "least_direct_gap_eV": 1.7, "magnetic_order": "none"}, "measured": ["The calculation began from the structure of COD 9012193 (Schutte et al., Journal of Solid State Chemistry, 1987, doi:10.1016/0022-4596(87)90057-0)."], "notes_on_the_results": {"notes": ["Relaxed WSe₂: space group P6_3/mmc, 6 atoms in the primitive cell, 31.63 Å³ per atom, 5.98 g/cm³", "Neighbours: W has 6 Se at 2.52 Å and 6 W at 3.27 Å [WSe₆ trigonal prism]. Se has 3 W at 2.52 Å.", "The strongest bonds, judged by their lengths, form layers, and the shortest contact between those is Se–Se at 7.18 Å.", "DFT ends in this structure from a learned potential's guess, which lay near the starting structure.", "Formation energy: −0.592 eV per atom, from bcc W (space group Im-3m) and trigonal Se (space group P3_121).", "Magnetism: no moments survive from a start with parallel spins.", "Band gap (AM05): 1.68 eV, indirect, from K to a point near k = (0.17, 0.17, 0). The least direct gap is 1.70 eV, at K. Here k is in the reciprocal axes of the conventional cell."], "on_the_method": {"caveats": ["Its layers, chains or molecules are all but unbound in this functional, so its volume probably depends on where the relaxation stopped."]}}, "run_times": {"this_calculation": ["VASP, AM05 single point (6 atoms, 72 k-points, spin-polarised, light settings): 31 s on 16 vCPUs (AMD EPYC).", "The learned potential PET-OMat, finite-difference Hessian to precondition DFT's relaxation, 5 runs (6 atoms): 8 to 11 s each on 4 vCPUs (AMD EPYC), summing to 49 s.", "VASP, AM05 relaxation, 5 runs (6 atoms): from 34 s (36 k-points, 3 steps) to 18 min (162 k-points, 10 steps) on 16 vCPUs, summing to 33 min.", "VASP, AM05 single point with band energies (6 atoms, 98 k-points, bands at 76 k-points): 3.4 min on 16 vCPUs (AMD EPYC).", "Together these used 9.8 vCPU-hours."]}}